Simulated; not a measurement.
{"material": "amorphous Fe₄₄P₂₅Co₁₇Si₁₄", "nominal_atomic_percent": {"Co": 17.0, "Fe": 44.0, "P": 25.0, "Si": 14.0}, "how_its_cells_were_made": "The learned potential PET-OMat-S 1.0 cooled 4 melts of about 100 atoms (starting temperature 1500 to 1800 K) at 17 to 19 K/ps, with its pressure corrected to DFT's, to 45% of their starting temperature, and then to 300 K in a few ps. VASP, in r²SCAN at one k-point, with collinear spin from a ferromagnetic start, then relaxed each glass's atoms and volume at 0 K. So fast a quench leaves more disorder than a real glass has, and the composition may really crystallise or unmix.", "cell": "Number 1 of 4. One cell's values scatter about the glass's.", "atoms_in_the_cell": {"Co": 17, "Fe": 44, "P": 25, "Si": 14}, "structure": {"method": "A learned potential's quench, relaxed in r²SCAN by VASP.", "cubic_cell_side_angstrom": 10.519, "positions_angstrom": {"Co": [[9.69, 0.39, 1.68], [9.87, 4.25, 4.39], [9.6, 8.94, 0.04], [3.01, 10.4, 7.82], [4.25, 5.98, 2.29], [5.92, 6.82, 0.42], [5.98, 4.34, 3.56], [3.35, 9.86, 1.41], [6.61, 10.0, 4.55], [8.23, 2.69, 6.08], [5.26, 3.27, 8.38], [4.8, 5.5, 7.23], [8.05, 1.58, 8.56], [2.71, 2.3, 8.78], [7.02, 7.67, 3.61], [2.61, 5.13, 5.6], [9.62, 7.15, 4.85]], "Fe": [[0.41, 9.54, 8.31], [4.4, 8.41, 3.6], [2.19, 7.83, 2.48], [7.01, 6.36, 5.98], [5.93, 4.03, 0.58], [4.13, 7.76, 6.59], [2.1, 8.88, 5.73], [4.44, 3.54, 5.61], [8.41, 7.04, 1.57], [0.07, 7.3, 7.22], [4.67, 0.42, 3.29], [8.09, 8.77, 6.24], [5.25, 1.09, 0.93], [2.02, 8.4, 10.27], [0.04, 2.37, 9.14], [9.07, 5.15, 6.48], [8.42, 4.34, 2.16], [1.29, 5.83, 3.54], [4.28, 10.14, 5.67], [0.74, 3.5, 6.81], [5.56, 0.6, 8.62], [7.56, 9.59, 8.46], [1.24, 0.66, 5.54], [7.27, 0.82, 2.61], [7.32, 4.85, 8.14], [1.87, 5.77, 7.92], [0.42, 6.45, 0.96], [3.91, 7.18, 9.18], [1.72, 3.14, 3.98], [3.44, 4.61, 9.51], [10.14, 5.19, 9.02], [0.23, 9.36, 3.74], [6.45, 7.37, 8.44], [1.26, 0.41, 10.2], [2.16, 4.21, 1.5], [4.92, 6.13, 4.84], [8.83, 0.48, 4.57], [2.73, 1.6, 2.18], [7.47, 0.1, 0.26], [6.03, 1.82, 4.89], [0.55, 2.39, 1.16], [9.63, 0.61, 6.96], [5.46, 9.22, 10.35], [8.31, 3.5, 10.19]], "P": [[9.02, 5.45, 0.33], [3.56, 4.42, 3.65], [2.22, 8.14, 7.9], [4.13, 7.88, 1.1], [2.87, 7.09, 4.61], [7.54, 8.17, 10.38], [6.47, 4.14, 5.92], [10.23, 2.27, 5.08], [5.5, 5.44, 9.36], [6.46, 2.16, 9.93], [9.52, 0.42, 9.7], [5.04, 9.08, 8.11], [9.1, 3.41, 7.97], [8.54, 2.23, 1.49], [0.1, 7.42, 9.45], [8.44, 6.92, 7.64], [0.56, 5.69, 5.74], [1.24, 1.17, 7.72], [3.17, 3.88, 7.35], [5.93, 8.21, 5.41], [10.29, 9.16, 5.88], [1.33, 4.01, 9.89], [10.32, 7.42, 2.83], [6.54, 5.95, 2.24], [0.11, 4.38, 2.34]], "Si": [[2.54, 10.01, 3.63], [8.47, 9.23, 2.67], [5.99, 9.43, 2.13], [8.11, 5.68, 4.03], [2.66, 6.18, 0.51], [3.73, 2.82, 0.34], [0.61, 1.1, 3.22], [4.36, 1.65, 6.97], [3.59, 0.47, 10.0], [7.88, 2.84, 3.79], [5.57, 2.44, 2.63], [3.41, 1.68, 4.7], [7.16, 0.6, 6.58], [1.0, 9.59, 1.55]]}}, "density": {"method": "The volume that VASP's r²SCAN gave after the learned potential's quench.", "known_error": "Against 31 measured amorphous metals it was 3% high on average, and its root-mean-square error in a change was 9%.", "g_per_cm3": 6.6}}